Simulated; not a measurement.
{"series": "P in place of Cu at the grain boundaries of CuAl2 (θ phase)", "what_changes": "the boundary", "about": "These values are gathered from the members' own records, and the series may have further members that aren't given here. A pair of members is compared in the methods that have both. The methods disagree on it if two put it in opposite orders, each by more than any stated margin, and it's otherwise too close to tell if one is within that margin. Signs are counted likewise. A percentage is null where the mean size is within the margin. Agreement between methods doesn't show that they're right.", "quantities": [{"quantity": "segregation energy, in eV: the guest's lowest form at the boundary less its lowest in the bulk, so negative where it's bound", "methods_and_checks": ["r²SCAN relaxations, from a learned potential's search, with the other methods as single points on those structures, scaled to their own lattices. They're at 0 K, with one guest in a small periodic cell. A guest is kept to its named sort of site, in the bulk too, though it may prefer another. In our tests on 6 cases in conducting compounds, twice the area moved the lowest segregation energy by 0.03 eV on average (3% of the mean size, and at most 0.05 eV), and the change in the work of separation by 0.02 eV on average (2% of the mean size, and at most 0.03 eV). Harder searches on other potentials found a form over 0.05 eV lower, in the bulk or at the boundary, in 1 of 20 random cases, and on the faces in 1 of 20. The wider cells were of NiAl, RuAl and TiN, the searches were in those, ZrN and TaN, and neither had a silicide or an antisite. Too few measurements could be compared to pass or fail our segregation energies in conducting compounds. Against the only one, a loosely measured free energy in NiAl, r²SCAN bound the guest too strongly, by 438% of the measured size."], "members": [{"member": "(101)[010] symmetric tilt boundary", "r²SCAN": -0.01, "PBEsol": 0.23, "RPBE": 0.04}, {"member": "(112)[1-10] symmetric tilt boundary", "r²SCAN": -0.15, "PBEsol": -0.06, "RPBE": -0.11}, {"member": "Σ5 (310)[001] symmetric tilt boundary", "r²SCAN": -0.46, "PBEsol": -0.33, "RPBE": -0.41}, {"member": "(211) twin boundary", "r²SCAN": -0.21, "PBEsol": -0.2, "RPBE": -0.21}, {"member": "metastable form of the Σ5 (310)[001] symmetric tilt boundary", "r²SCAN": -0.88, "PBEsol": -0.4, "RPBE": -0.63}], "agreement": {"margin": 0.05, "all methods": {"on_each_member's_sign": {"agree": 4, "disagree": 0, "too_close_to_tell": 1}, "on_each_pair's_order": {"agree": 10, "disagree": 0}}, "PBEsol against r²SCAN": {"on_each_member's_sign": {"agree": 4, "disagree": 0, "too_close_to_tell": 1}, "on_each_pair's_order": {"agree": 10, "disagree": 0}, "mean_difference": 0.19, "mean_absolute_difference_as_percent_of_the_mean_size": 55.6, "mean_absolute_difference_in_changes_between_members_as_percent_of_their_mean_size": 53.2}, "RPBE against r²SCAN": {"on_each_member's_sign": {"agree": 4, "disagree": 0, "too_close_to_tell": 1}, "on_each_pair's_order": {"agree": 10, "disagree": 0}, "mean_difference": 0.078, "mean_absolute_difference_as_percent_of_the_mean_size": 22.8, "mean_absolute_difference_in_changes_between_members_as_percent_of_their_mean_size": 24.9}}}, {"quantity": "change in the ideal work of separation, in eV for each guest, when the boundary is parted into two free faces, with the guest in its lowest form on or just under either face", "methods_and_checks": ["r²SCAN relaxations, from a learned potential's search, with the other methods as single points on those structures, scaled to their own lattices. They're at 0 K, with one guest in a small periodic cell. A guest is kept to its named sort of site, in the bulk too, though it may prefer another. In our tests on 6 cases in conducting compounds, twice the area moved the lowest segregation energy by 0.03 eV on average (3% of the mean size, and at most 0.05 eV), and the change in the work of separation by 0.02 eV on average (2% of the mean size, and at most 0.03 eV). Harder searches on other potentials found a form over 0.05 eV lower, in the bulk or at the boundary, in 1 of 20 random cases, and on the faces in 1 of 20. The wider cells were of NiAl, RuAl and TiN, the searches were in those, ZrN and TaN, and neither had a silicide or an antisite. Too few measurements could be compared to pass or fail our changes to cohesion in conducting compounds. r²SCAN had the right sign for 0 of 2 guests that mechanical tests find to strengthen NiAl's boundaries, or for 2 of 2 with the guest left where the cut finds it. No other compound was checked."], "members": [{"member": "(101)[010] symmetric tilt boundary", "r²SCAN": -0.98, "PBEsol": -1.02, "RPBE": -0.86}, {"member": "(112)[1-10] symmetric tilt boundary", "note": "So its faces are metastable, and the value of a guest that disturbs them is unsure by up to about 0.7 eV.", "r²SCAN": -1.58, "PBEsol": -1.48, "RPBE": -1.33}, {"member": "Σ5 (310)[001] symmetric tilt boundary", "r²SCAN": -0.95, "PBEsol": -0.9, "RPBE": -0.73}, {"member": "(211) twin boundary", "r²SCAN": -1.68, "PBEsol": -1.25, "RPBE": -1.31}, {"member": "metastable form of the Σ5 (310)[001] symmetric tilt boundary", "note": "A form that counts on the faces moves three or more of the host's atoms by over 0.6 Å in this narrow cell, so its energy may depend on the coverage. ", "r²SCAN": -0.53, "PBEsol": -0.85, "RPBE": -0.53}], "agreement": {"margin": 0.05, "all methods": {"on_each_member's_sign": {"agree": 5, "disagree": 0}, "on_each_pair's_order": {"agree": 7, "disagree": 1, "too_close_to_tell": 2}}, "PBEsol against r²SCAN": {"on_each_member's_sign": {"agree": 5, "disagree": 0}, "on_each_pair's_order": {"agree": 7, "disagree": 1, "too_close_to_tell": 2}, "mean_difference": 0.044, "mean_absolute_difference_as_percent_of_the_mean_size": 16.4, "mean_absolute_difference_in_changes_between_members_as_percent_of_their_mean_size": 56.0}, "RPBE against r²SCAN": {"on_each_member's_sign": {"agree": 5, "disagree": 0}, "on_each_pair's_order": {"agree": 8, "disagree": 0, "too_close_to_tell": 2}, "mean_difference": 0.192, "mean_absolute_difference_as_percent_of_the_mean_size": 16.8, "mean_absolute_difference_in_changes_between_members_as_percent_of_their_mean_size": 29.7}}}]}